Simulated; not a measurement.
{"formula": "LaCuO3", "space_group": "Ama2", "property": "band gap under pressure", "method": {"name": "r²SCAN, from cells of slightly less and more volume with the shape and atoms relaxed, at 0 K", "program": "dft", "known_error": "In our tests of r²SCAN on nine mostly stiff crystals without moments, the gap's dE/d ln V was on average 1.0 eV from the measured one and its dE/dP 7 meV per GPa, though a soft crystal's error per GPa can be many times that."}, "notes": ["The remaining notes are on the crystal's structure and ground state.", "In our tests on oxides and fluorides of Cu or Ag that is beyond divalent, the gap in r²SCAN was typically 45 to 65% narrower than HSE06's, which may itself be too wide."], "structure": {"cell": {"a": 5.423, "b": 12.742, "c": 4.024}, "sites": [["La", "4b", 0.25, 0.1642, 0], ["Cu", "4b", 0.25, 0.4239, 0.1439], ["O", "4a", 0, 0, 0.8568], ["O", "8c", 0.0178, 0.3345, 0.9909]], "relaxed_in": "r²SCAN", "starting_structure": "a calculated one from the Alexandria database"}, "values": {"gap_slope_with_pressure_meV_per_GPa": 15.0, "gap_slope_with_log_volume_eV": -1.84, "least_direct_gap_slope_with_log_volume_eV": -1.49, "hydrostatic_bulk_modulus_GPa": 123}, "ground_state": {"method": "r²SCAN", "program": "dft", "energy_above_hull_meV_per_atom": 23, "band_gap_eV": 1.25, "magnetic_order": "none"}, "notes_on_the_results": {"notes": ["With 2% less and more volume (steps of 0.02 in ln V), and the shape and atoms relaxed, the pressure changes by +2.56 and −2.36 GPa, which is a bulk modulus of 123 GPa. Each 1% of volume changes a by 0.18%, b by 0.32% and c by 0.50%.", "The r²SCAN gap changes by +37 meV when squeezed and by −37 meV when stretched, so dE/d ln V is −1.84 eV and dE/dP is 15.0 meV per GPa.", "The least direct gap changes by +31 meV when squeezed and by −28 meV when stretched, so its dE/d ln V is −1.49 eV and its dE/dP is 12.1 meV per GPa.", "The remaining notes are on the crystal's structure and ground state.", "The crystal lies 23 meV per atom above another structure of this formula, a measured one (COD 1551940) in space group R-3c."]}, "run_times": {"this_property": ["r²SCAN relaxation in a fixed cell, 6 runs (10 atoms, 270 k-points): from 11 s (2 steps) to 19 s (4 steps) on 16 vCPUs (AMD EPYC), summing to 92 s.", "r²SCAN single point with band energies, 3 runs (10 atoms, 72 k-points, bands at 53 k-points): 15 to 16 s each on 4 vCPUs (AMD EPYC), summing to 47 s.", "Together these used 28 vCPU-minutes."]}}